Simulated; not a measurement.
{"formula": "Mg2CuAg", "space_group": "Fm-3m", "property": "Bader charges", "method": {"name": "r²SCAN, with Bader's analysis of the density", "program": "our DFT code", "known_error": "In our tests on over 100 crystals, our DFT code's and VASP's mean charges of an element differed by 0.01 e in the median, and by about 0.3 e at most, in perchlorates, where our DFT code's match a calculation with all the electrons."}, "notes": ["A Bader charge is not an oxidation state: in a salt it's usually smaller, and in an alloy it also counts how the atoms share the space.", "Our own script averages the atoms' charges, and gives any maximum of the density on a bond between two like atoms of a non-metal or metalloid to those atoms.", "Electrons between the atoms, as in an electride, count as an atom's unless the density has a maximum there."], "structure": {"cell": {"a": 6.435}, "sites": [["Mg", "8c", 0.25, 0.25, 0.25], ["Cu", "4a", 0, 0, 0], ["Ag", "4b", 0.5, 0.5, 0.5]], "relaxed_in": "r²SCAN", "starting_structure": "a calculated one from the Alexandria database"}, "values": {"mean_charges_e": {"Mg": 1.55, "Cu": -1.37, "Ag": -1.74}, "mean_basin_volumes_Å3": {"Mg": 6.1, "Cu": 24.7, "Ag": 29.8}}, "ground_state": {"method": "r²SCAN", "program": "our DFT code", "energy_above_hull_meV_per_atom": 43, "magnetic_order": "none"}, "run_times": {"this_property": ["Our DFT code, r²SCAN single point with Bader charges (4 atoms, 15×15×15 k-mesh): 11 s on 4 vCPUs (Intel Xeon)."]}}